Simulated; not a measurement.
{"formula": "Ca4CoO6", "space_group": "R-3c", "property": "Raman spectrum", "method": {"name": "harmonic modes at Γ, from force constants by displacements in r²SCAN+U", "program": "The DFT code, with our own scripts for the modes and their symmetries", "known_error": "In our tests on 11 magnets with a gap, ten of them with a U, half of 62 measured Raman lines were met within 1.2%, and nine in ten within 3.8%."}, "notes": ["Only a few kinds of bond are examined in naming a mode's motion, so it may also stretch others.", "The magnetic order has less symmetry than the atoms, and the modes are averaged over its domains, so any splitting that it causes is left out.", "Scattering by magnons is left out.", "The remaining notes are on the crystal's structure and ground state.", "In our tests on oxides, the gap in r²SCAN with a U missed measured ones by 0.5 eV on average, and was about as often too wide as too narrow.", "r²SCAN+U can choose the wrong magnetic order, or give one to a crystal that really has none."], "values": {"lines_allowed_by_symmetry": 14, "strongest_line_cm-1": null, "strongest_line_percent_of_area": null, "strongest_line_efficiency_1e-9_per_cm_per_sr": null, "total_efficiency_1e-9_per_cm_per_sr": null, "lines": [{"frequency_cm-1": 117, "symmetry": "Eg", "kinetic_energy_and_motion": "Ca 73%, O 27%"}, {"frequency_cm-1": 160, "symmetry": "A1g", "kinetic_energy_and_motion": "Ca 99%"}, {"frequency_cm-1": 174, "symmetry": "Eg", "kinetic_energy_and_motion": "Ca 98%"}, {"frequency_cm-1": 239, "symmetry": "Eg", "kinetic_energy_and_motion": "Ca 94%"}, {"frequency_cm-1": 244, "symmetry": "A1g", "kinetic_energy_and_motion": "O 99%; turns CoO₆ groups"}, {"frequency_cm-1": 257, "symmetry": "Eg", "kinetic_energy_and_motion": "Ca 86%"}, {"frequency_cm-1": 292, "symmetry": "Eg", "kinetic_energy_and_motion": "O 96%; turns CoO₆ groups"}, {"frequency_cm-1": 343, "symmetry": "Eg", "kinetic_energy_and_motion": "O 71%, Ca 29%; turns CoO₆ groups"}, {"frequency_cm-1": 410, "symmetry": "Eg", "kinetic_energy_and_motion": "O 96%; bends CoO₆ groups"}, {"frequency_cm-1": 419, "symmetry": "Eg", "kinetic_energy_and_motion": "O 98%; stretches Co–O antisymmetrically"}, {"frequency_cm-1": 454, "symmetry": "Eg", "kinetic_energy_and_motion": "O 98%; bends CoO₆ groups"}, {"frequency_cm-1": 507, "symmetry": "Eg", "kinetic_energy_and_motion": "O 91%; stretches Co–O antisymmetrically"}, {"frequency_cm-1": 511, "symmetry": "A1g", "kinetic_energy_and_motion": "O 100%; bends CoO₆ groups"}, {"frequency_cm-1": 585, "symmetry": "A1g", "kinetic_energy_and_motion": "O 100%; stretches Co–O symmetrically"}], "optical_modes_by_where_symmetry_allows_them": {"Raman": "4A1g + 10Eg", "infrared": "6A2u + 11Eu", "neither Raman nor infrared": "5A1u + 6A2g"}}, "structure": {"cell": {"a": 9.114, "c": 11.065}, "sites": [["Ca", "6a", 0, 0, 0.25], ["Ca", "18e", 0.369, 0, 0.25], ["Co", "6b", 0, 0, 0], ["O", "36f", 0.0293, 0.1846, 0.4003]], "relaxed_in": "r²SCAN+U (U = 2.3 eV on Co)", "starting_structure": "a calculated one from the Alexandria database"}, "ground_state": {"method": "r²SCAN+U", "program": "dft", "energy_above_hull_meV_per_atom": 20, "magnetic_order": "antiferromagnetic"}, "notes_on_the_results": {"notes": ["The lines' areas aren't calculated. The DFT code gives a magnet's only in a GGA, and in PBEsol without a U this one has no gap, or almost none.", "A separate calculation of its harmonic spectrum, by frozen waves, found no imaginary mode at its own wavevectors."]}, "run_times": {"this_property": ["r²SCAN+U finite-difference Γ-point phonons with their ground state (22 atoms, 54 k-points, spin-polarised): 13 min on 16 vCPUs (AMD EPYC).", "PBEsol single point (22 atoms, 32 k-points, spin-polarised): 26 s on 4 vCPUs (Intel Xeon).", "Together these used 3.4 vCPU-hours."]}}